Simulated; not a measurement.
{"series": "AlH(MeCp)* (MeCp is methylcyclopentadienyl, C6H7), on the clean faces of conductors", "what_changes": "the face", "about": "These values are gathered from the members' own records, and the series may have further members that aren't given here. A pair of members is compared in the methods that have both. The methods disagree on it if two put it in opposite orders, each by more than any stated margin, and it's otherwise too close to tell if one is within that margin. Signs are counted likewise. A percentage is null where the mean size is within the margin. Agreement between methods doesn't show that they're right.", "quantities": [{"quantity": "the energy of Al(solid) + 6 CH4(g) → AlH(MeCp)* + 8 H2(g), in eV", "methods_and_checks": ["Plane-wave PAW DFT. rev-vdW-DF2 made the structures and vibrations, from starts that learned potentials proposed, and r²SCAN+rVV10, optB88-vdW and RPBE are single points on those structures. optB88-vdW is close kin to rev-vdW-DF2, so their agreement shows little, and RPBE has no dispersion, so it binds large fragments too weakly. A star marks what is adsorbed. Each fragment is alone in its cell on a clean face, where a film that grows is crowded and rough. Energies are electronic, with no zero-point energy unless they say so. Against 9 binding energies of H, O and small molecules on Ru, Rh and Ir, derived from measurements, the mean absolute error was 0.33 eV (29% of the mean size) in rev-vdW-DF2, 0.49 (43%) in r²SCAN+rVV10, 0.33 (29%) in optB88-vdW and 0.29 (25%) in RPBE. In rev-vdW-DF2, all of them were too strong. RPBE's error is mostly that of NH₃ and two alkanes, which it binds too weakly or not at all. In rev-vdW-DF2, 7 differences between them of over 0.2 eV (0.61 on average) were 25% off, and 100% had the right sign. So rev-vdW-DF2 missed our pass mark (0.2 eV and 25%, with differences under 50% off and 85% right in sign). Trends between faces are barely tested. No measured case had a halogen, a precursor or a large ligand, or was on Mo or a compound. In all 26 whole reactions that were checked against tabulated enthalpies (of metal halides, carbonyls and RuO₄), all four methods put the way from the gaseous precursor to the film too far uphill, by a mean 1.6 to 1.9 eV a molecule (47% to 57% of the mean size). Their spread doesn't show this error, and how it's shared among the steps is unknown."], "members": [{"member": "Al₃Sc(111)", "rev-vdW-DF2": 5.07, "r²SCAN+rVV10": 5.82, "optB88-vdW": 4.94, "RPBE": 6.62}, {"member": "D0₂₃-ZrAl₃(110)", "rev-vdW-DF2": 4.99, "r²SCAN+rVV10": 5.78, "optB88-vdW": 4.9, "RPBE": 6.66}], "agreement": {"margin": 0.05, "all methods but RPBE": {"on_each_member's_sign": {"agree": 2, "disagree": 0}, "on_each_pair's_order": {"agree": 0, "disagree": 0, "too_close_to_tell": 1}}, "all methods": {"on_each_member's_sign": {"agree": 2, "disagree": 0}, "on_each_pair's_order": {"agree": 0, "disagree": 0, "too_close_to_tell": 1}}, "r²SCAN+rVV10 against rev-vdW-DF2": {"on_each_member's_sign": {"agree": 2, "disagree": 0}, "on_each_pair's_order": {"agree": 0, "disagree": 0, "too_close_to_tell": 1}, "mean_difference": 0.77, "mean_absolute_difference_as_percent_of_the_mean_size": 15.3, "mean_absolute_difference_in_changes_between_members_as_percent_of_their_mean_size": 50.0}, "optB88-vdW against rev-vdW-DF2": {"on_each_member's_sign": {"agree": 2, "disagree": 0}, "on_each_pair's_order": {"agree": 0, "disagree": 0, "too_close_to_tell": 1}, "mean_difference": -0.11, "mean_absolute_difference_as_percent_of_the_mean_size": 2.2, "mean_absolute_difference_in_changes_between_members_as_percent_of_their_mean_size": 50.0}, "RPBE against rev-vdW-DF2": {"on_each_member's_sign": {"agree": 2, "disagree": 0}, "on_each_pair's_order": {"agree": 0, "disagree": 0, "too_close_to_tell": 1}, "mean_difference": 1.61, "mean_absolute_difference_as_percent_of_the_mean_size": 32.0, "mean_absolute_difference_in_changes_between_members_as_percent_of_their_mean_size": 150.0}}}]}